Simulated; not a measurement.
{"formula": "C20H36Cl2CuN12O8", "space_group": "P-1", "property": "magnetic ground state among collinear orders", "method": {"name": "r²SCAN+rVV10", "program": "dft", "known_error": "On insulators without a U in our tests, it told rightly whether a magnet has a net moment or is an antiferromagnet in 124 of 135, missed measured ordered moments by 0.4 μB on average, and gave an order to 9 of 22 that really have none. Its competing phases and elements may have used any of our builds. Put on one zero, their energies agreed within 0.13 meV per atom in nine of ten, but about one magnetic run in fifty ended in another state."}, "notes": ["The moments are spins alone, and a site's is that within a sphere whose radius is about 0.4 of its atom's shortest bond.", "A label such as N1 counts that element's sites, in the structure's order.", "Without a U, the gap in r²SCAN+rVV10 of a compound with moments on an open d shell can be several times too narrow."], "caution": "Some of these results are doubtful; see the notes after them.", "values": {"magnetic_order": "ferromagnetic", "kind_of_order_is_decided_in_this_method": false, "net_moment_μB_per_formula_unit": 1.0, "magnetisation_T": 0.017, "site_moments_μB": {"Cu": 0.62, "N1": 0.03, "N5": 0.03}, "list_of_orders": [{"order": "spins opposed in all of the Cu–Cu pairs at 7.80 Å, all at 8.11 Å and all at 12.25 Å", "energy_meV_per_magnetic_atom": -0.3}, {"order": "spins opposed in all of the Cu–Cu pairs at 7.80 Å, all at 8.11 Å and none at 12.25 Å", "energy_meV_per_magnetic_atom": -0.3}, {"order": "spins opposed in all of the Cu–Cu pairs at 7.80 Å, none at 8.11 Å and none at 12.25 Å", "energy_meV_per_magnetic_atom": -0.3}, {"order": "spins opposed in all of the Cu–Cu pairs at 7.80 Å, none at 8.11 Å and all at 12.25 Å", "energy_meV_per_magnetic_atom": -0.3}, {"order": "parallel spins", "energy_meV_per_magnetic_atom": 0}]}, "structure": {"cell": {"a": 7.798, "b": 8.112, "c": 12.248, "alpha": 92.48, "beta": 101.83, "gamma": 111.02}, "sites": [["Cu", "1a", 0, 0, 0], ["C", "2i", 0.0952, 0.2159, 0.8028], ["C", "2i", 0.1819, 0.1995, 0.4864], ["C", "2i", 0.1916, 0.3697, 0.2182], ["C", "2i", 0.2135, 0.3245, 0.4005], ["C", "2i", 0.1993, 0.5, 0.0738], ["C", "2i", 0.2603, 0.1576, 0.8073], ["C", "2i", 0.2778, 0.509, 0.4345], ["C", "2i", 0.2964, 0.6265, 0.3565], ["C", "2i", 0.3634, 0.1555, 0.926], ["C", "2i", 0.3669, 0.8225, 0.3824], ["O", "2i", 0.2236, 0.6803, 0.8283], ["O", "2i", 0.2337, 0.7527, 0.6435], ["O", "2i", 0.3855, 0.564, 0.7217], ["O", "2i", 0.4899, 0.128, 0.2097], ["N", "2i", 0.0555, 0.9082, 0.1513], ["N", "2i", 0.1609, 0.3368, 0.1065], ["N", "2i", 0.1734, 0.2556, 0.2939], ["N", "2i", 0.2477, 0.5511, 0.2479], ["N", "2i", 0.2515, 0.0075, 0.9793], ["N", "2i", 0.2518, 0.6353, 0.1547], ["H", "2i", 0.0334, 0.1561, 0.4898], ["H", "2i", 0.0383, 0.2298, 0.7155], ["H", "2i", 0.1205, 0.0243, 0.206], ["H", "2i", 0.1532, 0.8522, 0.1497], ["H", "2i", 0.1441, 0.3477, 0.8502], ["H", "2i", 0.19, 0.5252, -0.0128], ["H", "2i", 0.2099, 0.0819, 0.4635], ["H", "2i", 0.2133, 0.0264, 0.7584], ["H", "2i", 0.2304, 0.8897, 0.9346], ["H", "2i", 0.2679, 0.2645, 0.5697], ["H", "2i", 0.266, 0.876, 0.3383], ["H", "2i", 0.3114, 0.5588, 0.5226], ["H", "2i", 0.3316, 0.0146, 0.0576], ["H", "2i", 0.3604, 0.2524, 0.7678], ["H", "2i", 0.3919, 0.8569, 0.4727], ["H", "2i", 0.3937, 0.2795, 0.9789], ["H", "2i", 0.4983, 0.145, 0.9241], ["H", "2i", 0.4967, 0.8867, 0.3542], ["Cl", "2i", 0.3383, 0.7167, 0.7455]], "relaxed_in": "r²SCAN+rVV10", "starting_structure": "a measured one from the Crystallography Open Database"}, "ground_state": {"method": "r²SCAN+rVV10", "program": "dft", "energy_above_hull_meV_per_atom": 393}, "notes_on_the_results": {"notes": ["By their coarse meshes of k-points, the list's energies can be several meV off.", "Its volume ends 8% smaller than in the measured structure from which it began. The calculation leaves out thermal and zero-point expansion.", "The magnetic order is undecided, since the lowest states are too close to rank with confidence. One of them has opposed spins and no net moment, and the values are for another. The spins lie 7.8 Å or more apart and hardly couple, so they would be paramagnetic at all but the lowest temperatures.", "No state is clearly lower than this one, of those found from nine collinear starts. The list's distances and energies, per Cu, are from rougher runs with fewer k-points, on the structure relaxed from parallel spins. With the full k-points, and relaxed only where that promised a gain, the best other state lies 0.3 meV per Cu lower. That is so slight that parallel spins are shown by convention. The gap depends on the order: in r²SCAN+rVV10 and on the same k-points, another state, with opposed spins and no net moment, has a gap that is 0.09 eV wider. The list leaves out further states, from 0.0 up."]}}